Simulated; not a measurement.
{"formula": "ZrTe2S6", "space_group": "C2/m", "property": "one free layer's structure and bands, and the energy to peel it off the crystal", "method": {"name": "r²SCAN+rVV10, with HSE06 for the gap that is marked so", "program": "dft", "known_error": "In our tests its exfoliation energies lay within the wide scatter of measurements for three crystals and 35% under the one measurement for a fourth, the gaps of 11 monolayers were on average a fifth narrower than tunnelling spectra give on a substrate (which itself narrows them), and the ionisation energies of three dichalcogenides were within 0.15 eV of the usual values on a substrate, so that with the narrow gaps their affinities came out 0.4 to 0.6 eV too large, while wide-gap BN's ionisation energy was 1.5 eV too small. Those tests were all without HSE06."}, "notes": ["Here k is in the reciprocal vectors of the layer's cell.", "The layer's other figures leave out spin–orbit coupling.", "The shortest contact between the crystal's layers is S–S.", "The layer was relaxed with about 14 Å of vacuum between its images, keeping its symmetry, and wasn't tested for distortions or unstable vibrations. Its cell is converged to about 0.3% by its stress, with any steps made between relaxations in fixed cells.", "The space group and the ground state are the bulk crystal's, as are the sizes of the errors in the later notes, though their warnings about the method hold for the layer too.", "The remaining notes are on the crystal's structure and ground state.", "Without spin–orbit coupling, a narrow gap in r²SCAN+rVV10 of a compound of Sb, Te, Hg or Tl can be too wide as well as too narrow."], "caution": "Some of these results are doubtful; see the notes after them.", "values": {"exfoliation_energy_meV_per_Å2": 16.3, "exfoliation_energy_meV_per_atom": 67, "exfoliation_energy_from_a_better_stacking_meV_per_Å2": 17.3, "layer_band_gap_eV": 1.25, "layer_gap_is_direct": null, "layer_least_direct_gap_eV": 1.26, "layer_least_direct_gap_at": "k = (0, 0.5)", "layer_band_gap_hse06_eV": 1.55, "layer_band_gap_with_spin_orbit_eV": 1.12, "layer_ionisation_energy_eV": 6.16, "layer_electron_affinity_eV": 4.9, "layer_magnetic_order": "none", "layer_thickness_between_outermost_nuclei_Å": 3.04, "layer_strain_when_freed_percent": 0.0, "layer_spacing_in_the_crystal_Å": 5.95, "shortest_contact_between_layers_Å": 3.63}, "structure": {"free_layer": {"layer_group_in_its_standard_setting": "c2/m11", "cell": {"a": 3.748, "b": 10.049, "gamma": 100.75}, "columns": ["element", "x", "y", "height_Å"], "atoms": [["Zr", 0.0, 0.0, 0.0], ["Te", 0.3346, 0.6692, -0.014], ["Te", 0.6654, 0.3308, 0.014], ["S", 0.7786, 0.5572, -1.522], ["S", 0.1062, 0.2124, -1.484], ["S", 0.4454, 0.8908, -1.43], ["S", 0.5546, 0.1092, 1.43], ["S", 0.8938, 0.7876, 1.484], ["S", 0.2214, 0.4428, 1.522]], "relaxed_in": "r²SCAN+rVV10"}, "bulk_crystal": {"cell": {"a": 12.099, "b": 3.748, "c": 10.623, "beta": 113.85}, "sites": [["Zr", "2a", 0, 0, 0], ["Te", "4i", 0.3335, 0, 0.669], ["S", "4i", -0.0046, 0, 0.24], ["S", "4i", 0.336, 0, 0.4157], ["S", "4i", 0.3385, 0, 0.9173]], "relaxed_in": "r²SCAN+rVV10", "starting_structure": "a calculated one from the Alexandria database"}}, "ground_state": {"method": "r²SCAN+rVV10", "program": "dft", "energy_above_hull_meV_per_atom": 103, "magnetic_order": "none"}, "notes_on_the_results": {"notes": ["By an estimate from runs of rigid layers, the crystal would gain 1.0 meV/Å² by sliding its layers to another stacking.", "The layer's gap comes out indirect, with its valence top at k = (0, 0.5) and its conduction bottom at Γ, but by under 0.1 eV, too little for the method to settle.", "In HSE06, by the DFT code, at the same positions and without spin–orbit coupling, the layer's gap is 1.55 eV, direct or nearly so. The crystal's gap in HSE06 is 1.44 eV.", "In the DFT code's r²SCAN+rVV10, the layer's gap is 1.12 eV with spin–orbit coupling and 1.25 eV without."]}, "run_times": {"this_property": ["r²SCAN+rVV10 single point, 12 runs (9 atoms): from 8 s (12 k-points) to 13 s (90 k-points) on 4 vCPUs (AMD EPYC), summing to 2.2 min.", "r²SCAN+rVV10 relaxation in a fixed cell, 3 runs (9 atoms, 18 k-points, cell with vacuum): from 9 s (6 steps) to 10 s (5 steps) on 16 vCPUs (AMD EPYC), summing to 28 s.", "r²SCAN+rVV10 single point with band energies, 2 runs (9 atoms, 18 k-points, bands at 35 k-points, cell with vacuum): 8 s each on 16 vCPUs (AMD EPYC).", "r²SCAN+rVV10 single point with band energies, 2 runs (9 atoms, 18 k-points, bands at 19 k-points, cell with vacuum): 21 to 24 s each on 4 vCPUs (AMD EPYC).", "HSE06 single point with band energies (9 atoms, 20 k-points, bands at 2 k-points): 24 s on 32 vCPUs (AMD EPYC).", "HSE06 single point with band energies (9 atoms, 100 k-points, bands at 4 k-points): 20 s on 16 vCPUs (AMD EPYC).", "r²SCAN+rVV10+SOC single point with band energies, 2 runs (9 atoms, 12 k-points): 10 s (bands at 10 k-points) and 21 s (with a search for the band edges over many further k-points) on 16 vCPUs (AMD EPYC).", "Together these used 50 vCPU-minutes."]}}